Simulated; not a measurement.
{"formula": "BaB2Se4", "space_group": "Cccm", "property": "point defect", "of": {"defect": "K on Ba's site"}, "method": {"name": "DD-RSH-CAM supercell at one k-point, with the atoms held where r²SCAN+rVV10 left them after a search in PBEsol, and corrected for its size", "program": "VASP 6.6.1, with our DFT code for the band gap and the permittivities, and pydefect 0.10.1 for the correction", "known_error": "Four deep acceptors' levels were 0.4 to 1.2 eV deeper than measured."}, "notes": ["Charges from +1 to −1 were calculated, in a supercell of 56 atoms whose images lie 11.1 Å apart. There, at one mean-value k-point, away from Γ, VASP relaxed eight defect structures with PBEsol, and then, with r²SCAN+rVV10, the best at each charge that the defect held. A relaxation stops, often at its first step in the second functional, once it is predicted to gain under 4 meV more in the first or 8 meV in the second, and that gain is counted. One that runs out of steps may have up to 50 meV left. The size correction (after Kumagai and Oba) uses a static permittivity of 7.5 to 9.9 by axis.", "The remaining notes are on the crystal's structure and ground state.", "The crystal lies 16 meV per atom above another structure of this formula, one built by analogy with a form of BaB₂S₄, in space group Cc.", "The gap in r²SCAN+rVV10 is typically 20 to 30% too narrow, by our tests."], "caution": "Some of these results are doubtful; see the notes after them.", "structure": {"cell": {"a": 5.542, "b": 11.079, "c": 11.089}, "sites": [["Ba", "4a", 0, 0, 0.25], ["B", "8l", 0.0002, 0.2517, 0], ["Se", "8k", 0.25, 0.25, 0.1393], ["Se", "8l", 0.2495, 0.8894, 0]], "relaxed_in": "r²SCAN+rVV10", "starting_structure": "a calculated one, made by putting other elements into a structure from the Materials Project or the Crystallography Open Database and relaxing it with the learned potential PET-OMat"}, "values": {"stable_charges": null, "transition_levels": null}, "ground_state": {"method": "r²SCAN+rVV10", "program": "our DFT code", "energy_above_hull_meV_per_atom": 16, "magnetic_order": "none"}, "notes_on_the_results": {"notes": ["VASP then ran DD-RSH-CAM on two of the defect's structures and on the perfect cell, with the atoms held. Those are the states that were stable in r²SCAN or might become so, and the hybrid hasn't tested any other charge. The valence-band top is the perfect cell's highest level, moved by r²SCAN's step from its k-point to the true top, and the gap of 3.0 eV is DD-RSH-CAM's by our DFT code. DD-RSH-CAM's share of exact exchange falls from 100% at short range to 19% at long range, which is the inverse of the crystal's electronic permittivity, and is half way between at 0.4 Å.", "Its levels in DD-RSH-CAM aren't settled, since at a charge of 0 a carrier has a wide orbital, which in so small a cell gains up to 0.3 eV too much by exchange with itself.", "Counting from the valence-band top, the study from r²SCAN+rVV10's energies, in HSE06's gap of 2.5 eV, has (0/−1) at 0.27 eV. That puts (0/−1) 2.27 eV below HSE06's conduction-band bottom. That study's energy at a charge of 0 isn't plain r²SCAN's, whose self-interaction tends to spread a carrier. The trapped hole's energy is taken from its orbital, as calculated in the same structure without that carrier.", "These further numbers aren't settled. By DD-RSH-CAM's own states, at 0 and −1, (0/−1) lies 0.35 eV above the valence-band top. The energy of so spread a hole depends on the cell. At its one k-point, the perfect crystal's highest filled level lies 0.23 eV below the valence-band top, and the hole gains up to 0.31 eV by exchange with itself."]}, "run_times": {"this_property": ["Our DFT code, r²SCAN DFPT permittivity and Born charges with their ground state (14 atoms, 48 k-points, further k-points of its own for the field's response): 38 s on 16 vCPUs (Intel Xeon).", "Our DFT code, RPA@r²SCAN dielectric matrix at one q-point with its ground state (14 atoms, 3 k-points, 1,420 empty bands, 150 eV screening cutoff): 59 s on 16 vCPUs (Intel Xeon).", "Our DFT code, DD-RSH-CAM single point (14 atoms, 24 k-points): 98 s on 16 vCPUs (Intel Xeon).", "Our DFT code, DD-RSH-CAM's screened stand-in single point with band energies (14 atoms, 24 k-points, bands at 1 k-point): 76 s on 16 vCPUs (Intel Xeon).", "Our DFT code, r²SCAN single point, 2 runs (14 atoms): 9 s (24 k-points) and 20 s (144 k-points) on 4 vCPUs (AMD EPYC).", "Our DFT code, r²SCAN single point with band energies (14 atoms, 24 k-points, bands at 56 k-points): 12 s on 16 vCPUs (AMD EPYC).", "Our DFT code, r²SCAN single point with band energies, 2 runs (14 atoms): 12 s (81 k-points, bands at 4 k-points) and 13 s (24 k-points, bands at 8 k-points) on 4 vCPUs.", "Our DFT code, HSE06 single point with band energies (14 atoms, 24 k-points, bands at 1 k-point): 96 s on 16 vCPUs (Intel Xeon).", "Our DFT code, r²SCAN DFPT Γ-point phonons, permittivity and Born charges with their ground state (14 atoms, 48 k-points, further k-points of its own for the field's response): 2.6 min on 16 vCPUs (Intel Xeon).", "pydefect, finite-size charge corrections, 15 runs: 2 to 3 s each on 4 vCPUs (AMD EPYC), summing to 32 s.", "Its runs, timed or not, include those on the perfect crystal, and the semilocal search for the defect's structures."]}}